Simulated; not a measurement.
{"formula": "Ca2FeIr2", "space_group": "Immm", "property": "Mössbauer parameters", "of": {"nucleus": "193Ir"}, "method": {"name": "r²SCAN", "program": "dft", "known_error": "These runs use the DFT code's usual PAW data, as the ground state did."}, "notes": ["The hyperfine field rests on the calculated magnetic order, leaves out its orbital and dipolar parts, which can be as large, and isn't given as a value. It has hardly been tested at this nucleus, and may be several times off.", "Spin–orbit coupling is left out, which can move the gradients at and beside Ir. In our tests it moved some heavy elements' by next to nothing, and Bi's in Bi₂Se₃ by over half.", "The gradients are those of the magnetic state, whose order, uneven filling of the orbitals or slight distortion can give a site a gradient or an asymmetry that the structure's symmetry forbids.", "Where the asymmetry is near 1, the signs and Vzz's axis say little.", "The remaining notes are on the crystal's structure and ground state.", "r²SCAN puts the magnetic metals Cr, Fe and Co too low in energy beside many of their compounds, so one that has been made can seem unstable, most of all where that element is among its competing phases.", "r²SCAN can give a metal moments that are too large, or that the real one lacks, and can choose the wrong order."], "structure": {"cell": {"a": 4.151, "b": 5.33, "c": 9.101}, "sites": [["Ca", "4i", 0, 0, 0.2978], ["Fe", "2b", 0, 0.5, 0.5], ["Ir", "4g", 0, 0.2629, 0]], "relaxed_in": "r²SCAN", "starting_structure": "a calculated one from the Alexandria database"}, "values": {"sites": {"Ir": {"isomer_shift_mm_per_s": 2.1, "quadrupole_splitting_mm_per_s": -3.53, "Vzz_1e21_V_per_m2": -20.3, "asymmetry": 0.9, "Vzz_axis": "along b (towards a neighbouring Ir)", "contact_hyperfine_field_T": null}}}, "ground_state": {"method": "r²SCAN", "program": "dft", "energy_above_hull_meV_per_atom": 11, "magnetic_order": "antiferromagnetic"}, "notes_on_the_results": {"notes": ["The parameters are for atoms at rest. Velocities are for the γ ray of 73 keV. The splitting has the sign of eQVzz, for the ground level's tabulated quadrupole moment Q of +751 mb (Stone, IAEA, INDC(NDS)-0833, 2021).", "At Ir the calculation gives a contact hyperfine field of size 0.2 T.", "By Löwdin's projections in the DFT code, Ir's d orbitals hold 8.18 electrons, and dxy + dx²−y² − (dxz + dyz)/2 − dz² is +0.27, with z along the axis of Vzz. These counts move charge from anions to cations, so they compare only between sites with like neighbours, and to about 0.03 electron. A positive imbalance makes Vzz more positive, but uneven p orbitals, which aren't counted, often outweigh it.", "The isomer shift is against Ir metal, from the density at the nucleus by a straight line that is fitted to the measured shifts of 7 sites. So few sites make the known error itself unsure, and five of them are complex ions, which we calculated in salts of our own choice."]}, "run_times": {"this_property": ["r²SCAN single point with electric field gradients (10 atoms, 2,000 k-points, spin-polarised): 3.1 min on 16 vCPUs (Intel Xeon).", "r²SCAN single point with electric field gradients on a coarser k-mesh as a check (10 atoms, 968 k-points, spin-polarised): 77 s on 16 vCPUs (Intel Xeon).", "r²SCAN single point (10 atoms, 432 k-points, spin-polarised): 98 s on 16 vCPUs (AMD EPYC).", "Together these used 97 vCPU-minutes."]}}